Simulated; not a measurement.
{"formula": "Ti5Mn4Au", "space_group": "P4/mmm", "property": "magnetocrystalline anisotropy and orbital moments", "method": {"name": "r²SCAN with spin–orbit coupling, in the projected form, by second variation, summed by tetrahedra", "program": "dft", "known_error": "On 20 ferromagnetic metals in our tests, given their measured structures and orders, it had the measured easy direction for 16 and the anisotropy constant within a factor of two for 10, but another order can reverse its sign. r²SCAN has no unique form for spins that can tilt. On 60 random magnets with small cells, in the DFT code but with smearing, older PAW data and coarser k-meshes, the spin–orbit part in its multicollinear form, which we trust less, differed from the projected form's by a median of 21%, and had the other sign for 6. In the projected form, second variation came within 10% of self-consistent runs for 56 of the 58 of those that had both."}, "notes": ["The anisotropy is for 0 K, and includes the dipolar energy. We haven't tested the orbital moments against measurements.", "An element's sites are numbered as they come in the structure.", "The remaining notes are on the crystal's structure and ground state.", "r²SCAN can give a metal moments that are too large, or that the real one lacks, and can choose the wrong order."], "caution": "Some of these results are doubtful; see the notes after them.", "structure": {"cell": {"a": 3.022, "c": 15.593}, "sites": [["Ti", "1a", 0, 0, 0], ["Ti", "2g", 0, 0, 0.1983], ["Ti", "2g", 0, 0, 0.3803], ["Mn", "2h", 0.5, 0.5, 0.0966], ["Mn", "2h", 0.5, 0.5, 0.2939], ["Au", "1d", 0.5, 0.5, 0.5]], "relaxed_in": "r²SCAN", "starting_structure": "a calculated one from the Alexandria database"}, "values": {"anisotropy_constant_MJ_per_m3": -0.019, "anisotropy_energy_meV_per_magnetic_atom": -0.0042, "easy_plane_at_right_angles_to": "c", "direction_is_clear_of_the_k_point_error": false, "spin_magnetisation_T": 0.17, "orbital_moments_μB": {"spins along c": {"Ti1": -0.01, "Ti2": -0.009, "Ti3": -0.001, "Mn1": 0.009, "Mn2": 0.005}, "spins along [110]": {"Ti1": -0.01, "Ti2": -0.007, "Ti3": -0.005, "Mn1": 0.012, "Mn2": 0.002}}}, "ground_state": {"method": "r²SCAN", "program": "dft", "energy_above_hull_meV_per_atom": null, "magnetic_order": "ferrimagnetic", "kind_of_order_is_decided_in_this_method": false}, "notes_on_the_results": {"notes": ["Spin–orbit coupling is added to the collinear state by second variation. In r²SCAN the spin moments within atomic spheres are Ti1 −0.92, Ti2 −0.63, Ti3 −0.24, Mn1 2.35, Mn2 0.58 μB. The magnetic atoms are taken to be those of Mn1 and Mn2.", "The spins come out lying in the plane at right angles to c. Along c they cost 0.0042 meV per magnetic atom more, so K = −0.019 MJ/m³, to within about 0.102 from the k-points and how they are summed. K is too near its error, so which direction is easier isn't settled.", "In meV per magnetic atom, the energy along [110] less that along c is made of +0.0028 from spin–orbit coupling in second variation with smearing, +0.0018 from removing the smearing and −0.0087 from the dipolar fields between the atoms (without a sample's shape). Half the change in each element's spin–orbit energy is Ti +0.0108, Mn −0.0037, Au −0.0027. That splits what two elements cause together equally between them, and would add up to the first part if second order were exact. The shares leave out what removing the smearing adds, so they are at best a rough guide to which element causes the anisotropy.", "Orbital moments are means over a site's atoms, projected on orthogonalised (Löwdin) atomic orbitals, in second variation, and positive where parallel to the atom's spin.", "The anisotropy field 2|K|/M would be 0.270 T, but no field, magnetic hardness or energy product is given as a value, since K's sign isn't settled.", "The elements' parts nearly cancel, so second variation may be far off a self-consistent result.", "The dipolar part is summed over the spin density of the run without spin–orbit coupling. It leaves out each atom's field on itself, taking an atom to be all the points that lie nearest to it. With touching spheres as the atoms, it would be −0.0085 meV per magnetic atom, in place of −0.0087.", "In its projected form, r²SCAN sees the spin density only along the direction that is being tested, so a tilt of the spins away from that direction has no exchange field.", "By the DFT code's own check, second variation's spin–orbit part may be off even in sign, through terms of higher order in the coupling or too coarse a k-mesh.", "The finest k-mesh has 2,304 points. The directions' energies are summed on it by tetrahedra, which have no smearing but converge more slowly with the k-mesh. The density, the spin and orbital moments and the elements' shares have a Gaussian smearing of 0.1 eV. The PAW data and the cutoff, of 528 eV, are the defaults of the DFT code.", "The remaining notes are on the crystal's structure and ground state.", "The magnetic order is undecided, since the lowest states are too close to rank with confidence.", "The energy above the hull isn't given."]}, "run_times": {"this_property": ["r²SCAN single point (10 atoms, 288 k-points, spin-polarised): 46 s on 4 vCPUs (Intel Xeon).", "NumPy and SciPy, dipolar sum over the spin density: 8 s on 4 vCPUs (Intel Xeon).", "r²SCAN single point with force-theorem magnetic anisotropy, continued from the converged state (10 atoms, 288 k-points, 2,304-point k-mesh for the non-self-consistent bands, spin-polarised): 5.0 min on 4 vCPUs (Intel Xeon).", "Together these used 24 vCPU-minutes."]}}